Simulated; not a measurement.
{"film": "amorphous Ga–Zn oxide (Ga:Zn = 1:2)", "defect": "an added water molecule", "series": "Water molecules in amorphous Ga–Zn oxide (Ga:Zn = 1:2), from site to site", "method": "Plane-wave PAW DFT in our DFT code, at the one k-point (¼, ¼, ¼) and at the film's own fixed lattice. r²SCAN found the structures, with the middle of a smooth cutoff at 330 eV in the searches and then at 540 eV. HSE06, DD-PBE0 and HISS are single points at those structures, at 510 eV. DD-PBE0 has 1/ε∞ = 0.302 of exact exchange, by the film's calculated ε∞, and HISS is a double range-separated hybrid. An even number of electrons was relaxed without spin, and then tested for a lower magnetic state in r²SCAN, but not in the hybrids. \"HSE06, relaxed\" is no single point, but has each structure converged again in HSE06. At each charge DFT relaxed starting structures about the site. Where a first round of those gave a form of the wanted sort, with an even number of electrons, a learned potential proposed more. The lowest form of that sort was taken, which needn't be the lowest in the cell. Where hops were searched, it then settled, step by step, into any lower minimum that it reaches with its charge kept, either over less than 0.2 eV or, if that minimum is no hop away, by a way no higher than its lowest hop. The film wasn't annealed about it. Only the neutral molecule was searched, whole or split into two hydroxyls. For those, each H in turn was also tried on every O within 6 Å of the chosen one, so they needn't be neighbours. The first starts lay within about 3.5 Å of the chosen O, and were followed wherever they relaxed to. No dispersion correction was added, which would lower a molecule's energy in the film. Its turning and rattling are treated as harmonic vibrations, which is crude in a wide void. A formation energy counts from the free molecule at rest. The edges are from a 2×2×2 mesh through Γ. Electrons that spread over more than a quarter of the atoms are the band's, and give no value. Atoms' charges and spins, lengths and harmonic wavenumbers are r²SCAN's, the last with all but the defect's own atoms held. A free energy adds the ideal gases, those atoms' modes and an O₂'s spin states, less the chosen O's three modes for each O of the film that those atoms include or replace, and no other change in the film's vibrations or edges. To see whether the glass itself had relaxed, each of r²SCAN's forms was undone and relaxed, which can miss a gain. A form one hop away wasn't, and may include one. It's the end of a hop that was recorded, and others may end lower. In, Ga and Zn count as bonded to O, F or N within 2.65, 2.35 and 2.5 Å, and to Cl within 0.35 more. Two anions are bonded within 2.1 Å, or 2.3 with Cl. A metal's count of O leaves out an added O₂. Its bond to O is broken or made if it passes that length by 0.15 Å on both sides. Coordinates are in Å from the middle of the defect's anions, or from the O that has most of a lone hole, as are a form's distances to the chosen site and to other forms. The film's change leaves out any atom that is added or taken out, with its bonds.", "film's_making": "The film is modelled by 7 cubic, periodic and stoichiometric cells of 156 atoms, with no surface and no hydrogen of their own. A learned potential cooled each from a melt, at 30 K/ps from 1,900 to 700 K, at no pressure. Most compositions were cooled more slowly, but those like this one then tend to crystallise. 1 more of this film's cells was dropped for beginning to crystallise. r²SCAN relaxed the cells to zero pressure, though a cube keeps a shear stress of about 1 GPa, and aged them: it put a vacancy (neutral, and +2) or a proton at each O, or a hydride beside each metal atom, relaxed, undid that and relaxed again, and kept any form that was over 0.04 eV lower with no O–O or metal–metal bond. A wider search can still find lower ones. A sputtered or ALD film isn't made so, and its structure may differ.", "known_errors": "At 30 sites of ten such defects in three compositions, r²SCAN's search was repeated with up to twice the starts and other random shakes. Of their 55 forms, 51 kept their energy within 0.05 eV. The other four differed by 0.3 to 0.5 eV (20 to 35% of r²SCAN's mean gap), two each way, so a search can miss a lower form. In cells four times as large, relaxed again in r²SCAN at the lower cutoff and with no new search, 55 formation energies moved by 0.13 eV, and 39 levels by 0.12 (root mean squares; both about 9% of that gap). Those of charged added O, of two holes and of two trapped electrons moved by up to 0.5. At the same structures, 16 r²SCAN levels differed in VASP by 0.04 eV, and 47 formation energies by 0.08 (root mean squares; 3 and 6% of that gap).", "lab_check": "No energy or level of this defect in an amorphous film was compared with a measurement, so those and their trends with composition are unchecked. In crystals, the enthalpies of making Zn(OH)₂, GaOOH and In(OH)₃ from their metals' oxides and water vapour were compared with measured ones, at 298 K and with r²SCAN's harmonic modes. HSE06's were 20% off (0.14 eV for each H₂O; a root mean square), within our bar of 0.2 eV, DD-PBE0's 19%, HISS's 18% and r²SCAN's 6%. HSE06's changes between metals were off by 97% of the measured changes (0.2 eV), which misses our bar of 50%, mostly as it binds GaOOH's water too weakly. The other hybrids' were about as far off, and r²SCAN's by 25%.", "cell": {"atoms": "Ga24 Zn48 O84", "side_Å": 12.56, "film's_density_g/cm³": 5.14}, "site": "cell 4, site 80, an O that was chosen beside its cell's widest void", "cell's_gap_eV": {"r²SCAN": 1.69, "HSE06": 2.92, "DD-PBE0": 4.14, "HISS": 3.82, "HSE06, relaxed": 2.95}, "charges": [{"charge": "0", "starting_structures": "171", "it_is": "two hydroxyls", "its_anions": [{"atom": "O", "its_metals_(and_how_many_O_each_has)": "Ga at 1.86 Å (4 O), Ga at 1.88 Å (4 O)", "Bader_charge_e": -1.32}, {"atom": "O", "its_metals_(and_how_many_O_each_has)": "Zn at 2.01 Å (4 O), Zn at 2.06 Å (4 O), Zn at 2.07 Å (4 O)", "Bader_charge_e": -1.3}], "hydrogen": [{"nearest_O_Å": 1.012, "next_O_Å": 1.6, "between_those_O_Å": 2.6, "nearest_O's_metals": "Ga at 1.86 Å (4 O), Ga at 1.88 Å (4 O)", "other_H_Å": 7.068, "Bader_charge_e": 0.64}, {"nearest_O_Å": 1.005, "next_O_Å": 1.6, "between_those_O_Å": 2.53, "nearest_O's_metals": "Zn at 2.01 Å (4 O), Zn at 2.06 Å (4 O), Zn at 2.07 Å (4 O)", "other_H_Å": 7.068, "Bader_charge_e": 0.62}], "from_the_chosen_site_Å": 7.08, "film's_change": {"furthest_move": "O by 1.31 Å", "move_over_0.5_Å": "5 O and 6 Zn", "bonds_broken": "1 Ga–O and 6 Zn–O", "bonds_made": "5 Zn–O"}, "its_own_atoms'_wavenumbers_cm⁻¹": [2937, 2792, 1262, 1151, 998, 941, 634, 442, 435, 337, 310, 232], "formation_energy_eV": {"r²SCAN": -1.31, "HSE06": -1.09, "DD-PBE0": -1.2, "HISS": -1.43, "HSE06, relaxed": -1.09}, "to_add_for_a_free_energy_eV": {"against": "0.01 bar of H₂O"}, "lowest_form_of_the_other_sort": {"it_is": "a whole molecule", "its_anions": [{"atom": "O", "its_metals_(and_how_many_O_each_has)": "Zn at 2.06 Å (4 O)", "Bader_charge_e": -1.25}], "hydrogen": [{"nearest_O_Å": 1.003, "next_O_Å": 1.61, "between_those_O_Å": 2.6, "nearest_O's_metals": "Zn at 2.06 Å (4 O)", "other_H_Å": 1.558, "Bader_charge_e": 0.64}, {"nearest_O_Å": 0.973, "next_O_Å": 2.08, "between_those_O_Å": 3.0, "nearest_O's_metals": "Zn at 2.06 Å (4 O)", "other_H_Å": 1.558, "Bader_charge_e": 0.61}], "from_the_chosen_site_Å": 3.17, "film's_change": {"furthest_move": "Zn by 0.50 Å"}, "atoms_within_3.5_Å_xyz": "O 0.00 0.00 0.00; H -0.41 0.71 -0.52; H -0.66 -0.75 -0.05; Zn 0.82 0.22 1.88; O -1.62 -2.02 0.19; O -1.72 1.59 -1.87; O 0.81 2.18 1.93; O 1.10 -2.86 0.62; Zn -1.66 -1.70 2.13; O 0.23 -1.32 2.93; O -3.04 1.07 0.63; O 2.78 0.21 1.76; Ga -0.42 -3.40 -0.25", "its_own_atoms'_wavenumbers_cm⁻¹": [3606, 2968, 1663, 957, 674, 563, 323, 237, 146], "formation_energy_eV": {"r²SCAN": -1.09, "HSE06": -0.87, "DD-PBE0": -0.89, "HISS": -0.95, "HSE06, relaxed": -0.87}, "to_add_for_a_free_energy_eV": {"against": "0.01 bar of H₂O", "100 °C": 0.83}}}], "two_hydroxyls_over_the_whole_molecule_eV": {"r²SCAN": -0.23, "HSE06": -0.23, "DD-PBE0": -0.31, "HISS": -0.48, "HSE06, relaxed": -0.22}, "notes": ["At charge 0, the film doesn't go back once the defect is undone, but in r²SCAN stays 0.05 eV over where it began."], "note_on_the_runs": "A run of rough relaxations has up to four, with the time of all and the steps of the longest.", "run_times": ["rough r²SCAN relaxations of a search, in our DFT code, 48 runs (156 to 159 atoms): 60 to 2,562 s each on 4 vCPUs (AMD EPYC, Intel Xeon).", "relaxations with a learned potential, and not DFT (159 atoms): 8 s on one shared H100.", "r²SCAN relaxation and single point, in our DFT code, 4 runs (156 to 159 atoms): 199 to 750 s each on 8 vCPUs (AMD EPYC, Intel Xeon).", "single points in HSE06, DD-PBE0, HISS, with the search for lower states, in our DFT code, 3 runs (156 to 159 atoms): 36 to 48 s each on one H100.", "HSE06 relaxation and single point, in our DFT code, 3 runs (156 to 159 atoms): 20 to 27 s each on one H100.", "r²SCAN force constants by finite differences, in our DFT code, 3 runs (156 to 159 atoms): 308 to 2,646 s each on 8 vCPUs (AMD EPYC, Intel Xeon).", "the molecule H₂O in each method, with its modes, in our DFT code (3 atoms): 394 s on 8 vCPUs (Intel Xeon).", "single points in r²SCAN, HSE06, DD-PBE0, HISS, with the search for lower states, in our DFT code (156 atoms): 116 s on one H100.", "single points in HSE06, with the search for lower states, in our DFT code (156 atoms): 33 s on one H100."]}